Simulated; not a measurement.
{"material": "amorphous SiO₂/largely crystalline HfO₂ with an oxide layer of 50% B and 50% La", "family": "dipole layers between amorphous silica and largely crystalline hafnia", "design": {"dopant": "B", "codopant": "La", "share": 50}, "added_cations_1e14_per_cm2": {"B": 3.63, "La": 3.63}, "method": "Learned potentials made this structure. NEP89 quenched the two films, and PET-MAD relaxed them, and then, with every mass set to 25 u, melted the middle of the stack at 5000 K, held it at 3200 K for 4.5 ps, cooled it to 1400 K in 9 ps and then to 100 K, and relaxed it. r²SCAN at 500 eV (PAW, Γ point, dipole correction) then relaxed it for up to 12 steps, towards 0.12 eV/Å. Atoms tagged 0 stayed where the potentials put them, and those tagged 2 moved as one body. The undoped stacks' and crystalline oxides' values were calculated beforehand in the DFT code, with the same PAW files. A threshold shift is the vacuum step of a blank, which is the same stack with a layer of HfO₂, less this stack's.", "check_against_measurements": "This method missed its check: for six elements, differences between mean shifts were 0.32 V off, where 0.25 was allowed and predicting no change gives 0.44. That supports a large change's direction, and not its size. The other quantities are unchecked.", "limits": "There is no silicon channel, gate metal or fixed charge, and the layer was put at the interface by hand. The potentials have no explicit long-range electrostatics. PET-MAD's energies favour large dipoles more than r²SCAN's do, so it probably exaggerates differences between layers. The slab's free faces can set its gap. The melt's height is fixed by an assumed volume for each oxide, which the added thickness mostly repeats.", "note": "This is one small glass. Its step scatters from glass to glass by 0.6 to 1.2 V, depending on the layer, so only the mean of many is a prediction. A state's shares are as the DFT code divides it among the atoms, and another division would give other shares.", "zero_of_the_shifts": "The blank only adds HfO₂ to HfO₂, which should shift nothing, yet its vacuum step lies 0.26 ± 0.05 V from that of the stack with no layer, for an unknown cause. So the zero of these shifts is unsure by about that much, and those from the blank were mostly more negative than the measured ones.", "threshold_shift_of_all_cells_V": {"mean": -0.439, "standard_error": 0.071, "cells": 127, "mean_from_the_stack_with_no_layer": -0.179}, "r2SCAN": {"vacuum_step_hafnia_less_silica_eV": -1.724, "slab_gap_eV": 3.915, "highest_filled_state_shares": {"Si": 0.0, "O": 0.94, "Hf": 0.02, "B": 0.02, "La": 0.02}, "lowest_empty_state_shares": {"Si": 0.0, "O": 0.41, "Hf": 0.56, "B": 0.0, "La": 0.04}, "threshold_shift_V": 0.18, "largest_force_left_eV_per_angstrom": 0.053, "dopants": {"B": {"effective_coordination_number": 3.21, "oxygen_bond_angstrom": 1.403, "share_of_its_oxygens_on_Si": 0.0, "share_of_its_oxygens_on_Hf": 0.75}, "La": {"effective_coordination_number": 5.7, "oxygen_bond_angstrom": 2.464, "share_of_its_oxygens_on_Si": 0.04, "share_of_its_oxygens_on_Hf": 0.83}}, "Si_O_Si_bridges": 46, "oxygens_on_one_Si": 4, "O_O_bonds": 0}, "structure_from_the_learned_potentials": {"cell_angstrom": [10.5, 10.5, 29.0], "elements": "Si O Si Si Si O O O O Si O O Si O O O O O Si O O Si O O Si Si O Si O Si O O O O Si O O Si O Si O O O Si Si O Si Si Si O Si O O O Si O O O O O O O O Si O O O O O Si O O Hf O Hf O O O O O O Hf O O O Hf Hf O Hf O O Hf Hf Hf O O Hf O Hf O O Hf Hf Hf O Hf O O O Hf O O Hf Hf Hf O O O O O O Hf O O Hf O O O O O O O O O O Hf O O Hf Hf O O O O O B O O O B O O B La O B O La O La O La O O", "tags": "00001001110001000001110011011001110110111000011011000011100110111100100022121212221221212222211121112112212222112212212112211122222111111211111111111111111111111111", "positions_angstrom": [[8.664, 9.329, 6.193], [10.185, 8.838, 6.132], [7.684, 6.596, 6.046], [7.259, 2.282, 8.472], [8.878, 8.611, 11.193], [2.057, 10.131, 6.114], [5.978, 1.662, 7.678], [2.648, 5.282, 10.815], [3.673, 9.502, 12.318], [2.806, 2.396, 9.011], [9.453, 3.037, 5.199], [3.985, 9.291, 7.589], [4.941, 5.082, 6.219], [10.264, 0.148, 9.268], [10.035, 4.465, 7.448], [1.264, 8.725, 8.178], [8.048, 9.364, 7.713], [1.68, 3.224, 8.245], [7.469, 8.053, 8.512], [4.213, 1.01, 11.342], [3.598, 7.407, 9.597], [2.736, 0.246, 11.601], [6.226, 5.941, 5.703], [8.746, 0.332, 5.582], [5.276, 4.362, 9.133], [3.898, 6.28, 10.753], [8.416, 2.32, 7.356], [9.216, 0.842, 10.315], [4.166, 3.192, 9.271], [5.539, 1.998, 6.132], [4.389, 0.881, 5.862], [7.704, 8.012, 17.306], [10.38, 8.368, 10.568], [7.853, 1.416, 9.689], [3.386, 0.126, 6.903], [2.088, 1.997, 10.413], [0.367, 4.919, 9.882], [2.026, 5.938, 6.066], [8.763, 10.216, 11.367], [5.019, 10.085, 11.508], [6.759, 3.709, 9.051], [6.88, 1.986, 5.209], [7.811, 8.13, 5.445], [4.512, 8.522, 8.89], [0.859, 4.606, 8.362], [10.006, 1.979, 11.145], [1.018, 2.234, 11.629], [1.22, 8.806, 6.556], [1.117, 5.134, 11.337], [5.199, 5.387, 10.367], [9.922, 4.499, 5.819], [8.8, 5.603, 5.424], [1.813, 5.718, 7.667], [5.887, 7.891, 8.372], [7.063, 8.802, 13.501], [1.082, 3.716, 12.197], [6.28, 9.74, 12.399], [4.932, 5.23, 7.823], [3.539, 5.602, 5.601], [2.032, 9.877, 10.421], [3.693, 9.672, 15.083], [0.9, 5.006, 5.303], [5.102, 9.536, 10.019], [0.744, 9.364, 9.58], [7.875, 8.034, 10.066], [8.351, 8.098, 12.671], [4.967, 3.49, 5.908], [1.839, 7.519, 5.813], [0.601, 6.244, 12.335], [8.409, 1.913, 5.785], [7.998, 6.759, 7.66], [3.024, 1.074, 8.147], [6.213, 5.202, 22.275], [7.325, 3.452, 21.985], [1.597, 8.084, 18.493], [10.046, 10.449, 21.787], [9.32, 1.902, 18.988], [7.656, 1.703, 23.799], [5.033, 6.572, 17.637], [4.847, 1.699, 23.751], [10.045, 3.445, 21.783], [3.549, 10.449, 23.374], [5.328, 4.654, 15.532], [2.077, 10.448, 21.982], [7.327, 10.454, 21.985], [5.396, 3.514, 19.599], [0.962, 1.699, 22.264], [6.377, 3.489, 17.919], [0.963, 8.699, 22.267], [2.405, 8.7, 23.796], [2.404, 1.702, 23.79], [8.801, 3.449, 23.372], [0.963, 5.198, 22.265], [10.4, 0.267, 19.304], [8.593, 9.719, 19.421], [8.781, 4.76, 18.101], [6.214, 8.703, 22.273], [6.205, 8.47, 20.049], [4.807, 6.912, 19.619], [0.961, 5.022, 20.098], [4.797, 10.452, 21.791], [2.185, 3.433, 19.703], [0.278, 5.097, 18.071], [8.8, 10.451, 23.374], [7.658, 5.2, 23.801], [8.226, 2.771, 17.63], [10.099, 1.7, 23.743], [4.848, 5.201, 23.749], [2.075, 6.949, 21.983], [6.211, 1.702, 22.274], [6.01, 7.727, 14.151], [3.797, 4.77, 19.358], [3.55, 6.948, 23.375], [3.547, 3.449, 23.374], [8.374, 9.628, 16.456], [10.044, 6.948, 21.783], [4.847, 8.699, 23.746], [1.937, 8.681, 13.934], [2.404, 5.199, 23.796], [0.62, 8.871, 20.13], [6.364, 1.704, 20.155], [8.803, 6.95, 23.375], [7.657, 8.706, 23.8], [1.295, 3.351, 18.031], [3.305, 0.089, 19.881], [2.002, 10.295, 18.466], [4.796, 6.95, 21.79], [10.099, 5.197, 23.74], [4.796, 3.449, 21.791], [2.076, 3.451, 21.978], [10.099, 8.694, 23.743], [9.002, 3.288, 15.869], [3.785, 2.092, 19.463], [3.354, 8.313, 19.659], [1.341, 1.543, 20.223], [3.95, 7.888, 13.856], [6.197, 5.366, 20.158], [7.325, 6.953, 21.99], [6.714, 10.476, 19.221], [3.605, 5.509, 16.663], [3.564, 3.489, 16.47], [7.391, 0.699, 17.437], [4.798, 10.394, 18.544], [3.15, 6.49, 15.028], [9.976, 9.058, 15.323], [9.545, 4.507, 15.52], [5.207, 2.163, 15.443], [7.498, 9.745, 14.709], [1.658, 1.024, 12.557], [4.799, 3.389, 15.739], [0.289, 4.947, 15.975], [2.147, 6.208, 17.813], [0.526, 9.587, 16.185], [8.621, 7.422, 19.722], [4.128, 6.925, 12.183], [2.326, 9.639, 14.822], [1.493, 0.026, 15.498], [0.382, 6.966, 14.464], [8.814, 5.474, 14.876], [3.615, 1.008, 16.609], [1.359, 8.478, 16.591], [7.066, 5.963, 16.31], [10.24, 10.251, 17.287], [10.316, 7.07, 18.354]]}, "structure_after_r2SCAN": {"cell_angstrom": [10.5, 10.5, 29.0], "elements": "Si O Si Si Si O O O O Si O O Si O O O O O Si O O Si O O Si Si O Si O Si O O O O Si O O Si O Si O O O Si Si O Si Si Si O Si O O O Si O O O O O O O O Si O O O O O Si O O Hf O Hf O O O O O O Hf O O O Hf Hf O Hf O O Hf Hf Hf O O Hf O Hf O O Hf Hf Hf O Hf O O O Hf O O Hf Hf Hf O O O O O O Hf O O Hf O O O O O O O O O O Hf O O Hf Hf O O O O O B O O O B O O B La O B O La O La O La O O", "tags": "00001001110001000001110011011001110110111000011011000011100110111100100022121212221221212222211121112112212222112212212112211122222111111211111111111111111111111111", "positions_angstrom": [[8.664, 9.329, 6.193], [10.185, 8.838, 6.132], [7.684, 6.596, 6.046], [7.259, 2.282, 8.472], [8.892, 8.623, 11.181], [2.057, 10.131, 6.114], [5.978, 1.662, 7.678], [2.63, 5.267, 10.77], [3.7, 9.568, 12.336], [2.811, 2.4, 9.004], [9.453, 3.037, 5.199], [3.985, 9.291, 7.589], [4.941, 5.082, 6.219], [10.284, 0.16, 9.254], [10.035, 4.465, 7.448], [1.264, 8.725, 8.178], [8.048, 9.364, 7.713], [1.68, 3.224, 8.245], [7.469, 8.053, 8.512], [4.226, 1.048, 11.3], [3.584, 7.4, 9.563], [2.75, 0.29, 11.572], [6.226, 5.941, 5.703], [8.746, 0.332, 5.582], [5.278, 4.364, 9.133], [3.872, 6.278, 10.722], [8.416, 2.32, 7.356], [9.236, 0.855, 10.3], [4.171, 3.19, 9.265], [5.539, 1.998, 6.132], [4.389, 0.881, 5.862], [7.752, 7.733, 17.291], [10.387, 8.364, 10.546], [7.861, 1.414, 9.682], [3.386, 0.126, 6.903], [2.099, 1.986, 10.411], [0.345, 4.906, 9.876], [2.026, 5.938, 6.066], [8.813, 10.228, 11.357], [5.041, 10.14, 11.505], [6.76, 3.71, 9.047], [6.88, 1.986, 5.209], [7.811, 8.13, 5.445], [4.512, 8.522, 8.89], [0.859, 4.606, 8.362], [10.021, 2.005, 11.119], [1.025, 2.244, 11.625], [1.22, 8.806, 6.556], [1.109, 5.134, 11.317], [5.187, 5.39, 10.367], [9.922, 4.499, 5.819], [8.8, 5.603, 5.424], [1.813, 5.718, 7.667], [5.887, 7.891, 8.372], [7.066, 8.884, 13.462], [1.105, 3.725, 12.193], [6.341, 9.904, 12.381], [4.932, 5.23, 7.823], [3.539, 5.602, 5.601], [2.042, 9.874, 10.429], [3.646, 9.693, 15.088], [0.9, 5.006, 5.303], [5.097, 9.515, 10.042], [0.754, 9.371, 9.579], [7.878, 8.05, 10.061], [8.33, 8.134, 12.649], [4.967, 3.49, 5.908], [1.839, 7.519, 5.813], [0.594, 6.248, 12.309], [8.409, 1.913, 5.785], [7.998, 6.759, 7.66], [3.024, 1.074, 8.147], [6.281, 4.944, 22.324], [7.392, 3.194, 22.033], [1.663, 7.862, 18.521], [10.114, 10.191, 21.836], [9.371, 1.644, 19.14], [7.723, 1.445, 23.847], [5.101, 6.332, 17.686], [4.914, 1.441, 23.799], [10.113, 3.187, 21.831], [3.616, 10.191, 23.422], [5.38, 4.502, 15.539], [2.144, 10.19, 22.03], [7.394, 10.196, 22.034], [5.466, 3.257, 19.655], [1.029, 1.441, 22.312], [6.505, 3.292, 17.986], [1.031, 8.441, 22.315], [2.472, 8.442, 23.845], [2.472, 1.444, 23.838], [8.868, 3.191, 23.42], [1.031, 4.94, 22.313], [10.45, -0.012, 19.393], [8.657, 9.409, 19.497], [8.908, 4.53, 18.243], [6.282, 8.445, 22.322], [6.264, 8.208, 20.11], [4.79, 6.576, 19.668], [1.051, 4.77, 20.145], [4.865, 10.194, 21.839], [2.252, 3.159, 19.775], [0.407, 4.866, 18.129], [8.868, 10.193, 23.422], [7.725, 4.942, 23.849], [8.336, 2.489, 17.744], [10.166, 1.442, 23.792], [4.915, 4.942, 23.798], [2.143, 6.691, 22.031], [6.278, 1.444, 22.322], [5.937, 7.854, 14.003], [3.877, 4.56, 19.568], [3.617, 6.69, 23.423], [3.614, 3.191, 23.422], [8.386, 9.39, 16.485], [10.111, 6.69, 21.832], [4.915, 8.441, 23.795], [1.902, 8.676, 13.927], [2.472, 4.941, 23.844], [0.75, 8.644, 20.194], [6.419, 1.454, 20.206], [8.871, 6.691, 23.423], [7.725, 8.447, 23.849], [1.376, 3.082, 18.089], [3.403, -0.222, 19.912], [2.071, 10.07, 18.509], [4.864, 6.692, 21.838], [10.166, 4.939, 23.788], [4.864, 3.191, 21.84], [2.144, 3.193, 22.027], [10.167, 8.436, 23.791], [9.078, 3.146, 16.0], [3.858, 1.866, 19.411], [3.431, 8.086, 19.705], [1.409, 1.297, 20.282], [3.928, 7.93, 13.8], [6.305, 5.125, 20.197], [7.393, 6.695, 22.039], [6.784, 10.197, 19.309], [3.672, 5.452, 16.545], [3.526, 3.434, 16.417], [7.484, 0.469, 17.539], [4.882, 10.151, 18.597], [3.161, 6.482, 14.976], [9.998, 8.85, 15.385], [9.66, 4.342, 15.605], [5.177, 2.015, 15.533], [7.556, 9.708, 14.739], [1.671, 1.043, 12.556], [4.789, 3.26, 15.753], [0.418, 4.761, 16.035], [2.295, 5.996, 17.885], [0.537, 9.394, 16.258], [8.623, 7.084, 19.757], [4.05, 6.936, 12.149], [2.286, 9.607, 14.843], [1.429, -0.099, 15.6], [0.449, 6.836, 14.493], [8.928, 5.313, 14.97], [3.517, 0.956, 16.718], [1.394, 8.284, 16.627], [7.206, 5.546, 16.531], [10.246, 10.001, 17.38], [10.415, 6.824, 18.439]]}, "run_times": ["melt and quench of 2 cells with the learned potential PET-MAD, 64 runs (164 atoms): 2,577 to 6,967 s each on 4 vCPUs (AMD EPYC, Intel Xeon).", "r²SCAN relaxation, 128 runs (164 atoms): 108 to 1,309 s each on 16 vCPUs (AMD EPYC, Intel Xeon).", "HSE06 single point, 4 runs (164 atoms): 462 to 639 s each on 16 vCPUs (AMD EPYC)."]}